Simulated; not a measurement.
{"formula": "MnPd14Sb", "space_group": "P4/mmm", "property": "orbital make-up of the electronic states", "method": {"name": "r²SCAN, with Löwdin's projections of the states", "program": "our DFT code", "known_error": "In our tests on 61 crystals, our DFT code and VASP agreed within 0.05 eV on a centre and 1 point on a share nine times in ten, but another choice of orbitals often changes a share by 10 to 60% of itself, and typically moves a centre by 0.1 eV, or by 0.3 for an early metal's d and 0.7 for a metal's p."}, "notes": ["Our DFT code projects the states on free atoms' orbitals, made orthogonal by Löwdin's method, and our own script averages over energy, so counts and shares are approximate.", "A shell's centre is the mean energy of the middle 80% of its filled states, over all its element's atoms, and its marks are the means around their 10% and 90% points. Its count includes its share of the bonds, so a formally empty shell has one too.", "Energies are from the Fermi level, and states are counted down to −12 eV, or −17 for Sb 5s and Sb 5p. A shell may have gaps between its marks, so its centre is a mean and needn't be a level. Weight in a distant band can pull a mark far out, and the centre too.", "Densities of states are of both spins, and are converged to about 5%, except beside narrow peaks and in dips. Those at the Fermi level are averaged over about 0.1 eV, so beside a steep edge they take in its tail.", "The rest of the states lies in shells that aren't named, such as most elements' outer s, or in no orbital, as between the atoms. Most metals' empty p shells aren't projected on, so their neighbours' counts and shares take in part of that weight.", "These states are calculated without spin–orbit coupling, which would split Sb 5p.", "The remaining notes are on the crystal's structure and ground state.", "r²SCAN can give a metal moments that are too large, or that the real one lacks, and can choose the wrong order."], "structure": {"cell": {"a": 5.594, "c": 7.767}, "sites": [["Mn", "1a", 0, 0, 0], ["Pd", "1b", 0, 0, 0.5], ["Pd", "1d", 0.5, 0.5, 0.5], ["Pd", "2e", 0, 0.5, 0.5], ["Pd", "2f", 0, 0.5, 0], ["Pd", "8r", 0.2487, 0.2487, 0.2483], ["Sb", "1c", 0.5, 0.5, 0]], "relaxed_in": "r²SCAN", "starting_structure": "a calculated one from the Alexandria database"}, "values": {"filled_shells": {"Mn 3d": {"electrons_per_atom": 5.4, "centre_eV": -2.99, "lower_mark_eV": -4.7, "upper_mark_eV": -1.1}, "Pd 4d": {"electrons_per_atom": 9.3, "centre_eV": -2.56, "lower_mark_eV": -4.6, "upper_mark_eV": -0.6}, "Sb 5s": {"electrons_per_atom": 1.5, "centre_eV": -10.41, "lower_mark_eV": -11.3, "upper_mark_eV": -2.7}, "Sb 5p": {"electrons_per_atom": 3.0, "centre_eV": -5.0, "lower_mark_eV": -6.4, "upper_mark_eV": -1.6}}, "states_at_the_fermi_level_per_eV_per_atom": 1.01, "mean_states_per_eV_per_atom_in_ranges_from_the_fermi_level": {"−1.5 to 0 eV": 1.65, "−0.3 to 0 eV": 1.48, "0 to 0.3 eV": 0.69, "0 to 1.5 eV": 0.38}, "shares_at_the_fermi_level_percent": {"Pd 4d": 89, "Sb 5p": 2, "Mn 3d": 1, "Sb 5s": 1, "the rest": 8}, "states_at_the_fermi_level_per_eV_per_atom_of_its_element": {"Mn 3d": 0.13, "Pd 4d": 1.02, "Sb 5s": 0.1, "Sb 5p": 0.33}}, "ground_state": {"method": "r²SCAN", "program": "our DFT code", "energy_above_hull_meV_per_atom": 11, "magnetic_order": "antiferromagnetic"}, "notes_on_the_results": {"notes": ["Within 1.5 eV of the Fermi level the density of states, per eV and atom and averaged over about 0.1 eV, is highest (2.18) at −1.45 eV. Within 1.5 eV of the Fermi level it is lowest (0.20) at +1.25 eV."]}, "run_times": {"this_property": ["Our DFT code, r²SCAN single point with density of states (32 atoms, 5×5×5 k-mesh, 9×9×9 k-mesh for the density of states, spin-polarised): 3.1 min on 16 vCPUs (Intel Xeon)."]}}